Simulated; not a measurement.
{"material": "amorphous Si₀.₆Al₀.₄O₁.₈ on Ge", "family": "amorphous insulators on silicon, germanium and other cubic channels", "design": {"channel": "Ge", "host": "Si", "guest": "Al", "share": 0.4, "nitrogen": 0}, "what": "one periodic stack of amorphous Si₀.₆Al₀.₄O₁.₈ and Ge(001), with two interfaces", "formula": "Al20Ge88O106Si30", "method": "A stack is periodic, with two abrupt interfaces on Ge(001), and has no native oxide, interlayer, hydrogen or fixed charge. The insulator has just enough extra anions to take the electrons of the faces' cut bonds. The insulator was melted and quenched between the faces by the learned potential PET-MAD, with every mass set to 25 u, under restraints that keep the channel whole, its back bonds free of anions, the anions apart and the film unpolarised. Then r²SCAN relaxed it for up to about eight steps at one k-point, with the channel's inner planes held, and lined up the two sides by the potentials at their atoms. The insulator's edges are medians over 6 cells of the glass alone, which PET-MAD quenched and r²SCAN relaxed. They are from PBE0 with 1/ε∞ of exact exchange, in one snapshot of PET-MAD's zero-point and 300 K vibrations. The channel's edges are HSE06's at r²SCAN's lattice, with the valence edge raised as spin–orbit coupling raises r²SCAN's. The code is our DFT code, but for the channel's lattice and spin–orbit shift and the glass's ε∞, which are VASP's.", "check_against_measurements": {"summary": "This method failed its check, against internal photoemission from one group on 12 channels and photoemission from seven groups on silicon. Between channels, a change in the insulator's conduction edge over the channel's valence edge was 0.68 eV off (root mean square), where 0.5 was allowed and predicting no change gives 0.70. A change of insulator was 0.69 eV off for electrons, against 0.64, and 0.87 for holes, against 0.92. Without silica, both were about twice as far off as predicting no change. Against internal photoemission, the conduction edges of insulators other than silica lay 0.5 eV too low on silicon, on average, and 0.5 eV too high on germanium. Barriers for holes were 0.7 eV too high on average, and Al₂O₃'s and HfO₂'s on silicon 0.9 to 2.3 eV too high. Nine of the alloy channels weren't compared, SiGe among them. The channel's gap, which the barrier for electrons subtracts, is unchecked, as are the density, the permittivity and the bonds.", "properties": {}}, "caveats": ["The potential feels no long-range field, and it sets where the ions near the interface end up, and so the interface's dipole. Melting eight pairs again in r²SCAN moved their mean barriers by up to 0.7 eV, and the standard errors leave that out.", "A stack has a gap if r²SCAN gives it over 0.3 eV at its one k-point. The others are averaged in, and the mean is unsound if they are the majority.", "By our own rule, a cell is partly crystallised if its cations' strongest Bragg peak is over half a perfect crystal's. Glassy ones have 0.15 to 0.4 of it, and some lie between.", "The hybrid's gaps of these glasses can miss those of real films by about 2 eV either way. Silica's is 9.9 eV against a measured 8.9 (Afanas'ev and Stesmans, 2000)."], "this_stack": {"electron_barrier_ev": 4.169, "hole_barrier_ev": 3.921, "r2scan_gap_at_one_k_point_ev": 0.568}, "mean_of_all_stacks": {"electron_barrier_ev": 4.495, "hole_barrier_ev": 3.595, "percent_with_a_gap": 70.0}, "partly_crystallised": false, "strongest_bragg_peak_of_the_cations": 0.176, "mean_atom_of_the_channel_faces": {"bonds_to_insulator_anions": 2.0, "bonds_to_insulator_cations": 0.0, "bonds_along_the_face": 0.0, "share_with_under_four_bonds": 0.125}, "largest_force_left_ev_angstrom": 0.079, "quench_ps": 13.8, "structure_from_learned_potential": {"lattice_angstrom": [[11.361, 0.0, 0.0], [0.0, 11.361, 0.0], [0.0, 0.0, 32.931]], "sites_fractional": [["Ge", 0.037, 0.0164, 0.434], ["Ge", 0.2499, 0.2335, 0.4345], ["Ge", 0.0419, 0.5572, 0.4334], ["Ge", 0.2611, 0.7489, 0.4249], ["Ge", 0.4635, 0.9571, 0.444], ["Ge", 0.7516, 0.2212, 0.4303], ["Ge", 0.5542, 0.518, 0.4288], ["Ge", 0.7532, 0.7519, 0.4427], ["Ge", 0.1328, 0.3845, 0.3948], ["Ge", 0.3848, 0.1145, 0.3925], ["Ge", 0.1329, 0.8779, 0.3861], ["Ge", 0.3918, 0.6168, 0.3879], ["Ge", 0.6425, 0.3648, 0.3864], ["Ge", 0.8891, 0.1156, 0.388], ["Ge", 0.6237, 0.8754, 0.3949], ["Ge", 0.8806, 0.6415, 0.3903], ["Ge", 0.0061, 0.2566, 0.3481], ["Ge", 0.2561, 0.0056, 0.3452], ["Ge", 0.0029, 0.7558, 0.3447], ["Ge", 0.2542, 0.4991, 0.3467], ["Ge", 0.5009, 0.2483, 0.347], ["Ge", 0.749, 0.9978, 0.3476], ["Ge", 0.5056, 0.7541, 0.3463], ["Ge", 0.7606, 0.5035, 0.3462], ["Ge", 0.125, 0.125, 0.3019], ["Ge", 0.375, 0.375, 0.3019], ["Ge", 0.125, 0.625, 0.3019], ["Ge", 0.375, 0.875, 0.3019], ["Ge", 0.625, 0.125, 0.3019], ["Ge", 0.875, 0.375, 0.3019], ["Ge", 0.625, 0.625, 0.3019], ["Ge", 0.875, 0.875, 0.3019], ["Ge", 0.0, 0.0, 0.2587], ["Ge", 0.25, 0.25, 0.2587], ["Ge", 0.0, 0.5, 0.2587], ["Ge", 0.25, 0.75, 0.2587], ["Ge", 0.5, 0.0, 0.2587], ["Ge", 0.75, 0.25, 0.2587], ["Ge", 0.5, 0.5, 0.2587], ["Ge", 0.75, 0.75, 0.2587], ["Ge", 0.125, 0.375, 0.2156], ["Ge", 0.375, 0.125, 0.2156], ["Ge", 0.125, 0.875, 0.2156], ["Ge", 0.375, 0.625, 0.2156], ["Ge", 0.625, 0.375, 0.2156], ["Ge", 0.875, 0.125, 0.2156], ["Ge", 0.625, 0.875, 0.2156], ["Ge", 0.875, 0.625, 0.2156], ["Ge", 0.0, 0.25, 0.1725], ["Ge", 0.25, 0.0, 0.1725], ["Ge", 0.0, 0.75, 0.1725], ["Ge", 0.25, 0.5, 0.1725], ["Ge", 0.5, 0.25, 0.1725], ["Ge", 0.75, 0.0, 0.1725], ["Ge", 0.5, 0.75, 0.1725], ["Ge", 0.75, 0.5, 0.1725], ["Ge", 0.125, 0.125, 0.1294], ["Ge", 0.375, 0.375, 0.1294], ["Ge", 0.125, 0.625, 0.1294], ["Ge", 0.375, 0.875, 0.1294], ["Ge", 0.625, 0.125, 0.1294], ["Ge", 0.875, 0.375, 0.1294], ["Ge", 0.625, 0.625, 0.1294], ["Ge", 0.875, 0.875, 0.1294], ["Ge", 0.0001, 0.0025, 0.0871], ["Ge", 0.249, 0.2555, 0.0873], ["Ge", 0.9894, 0.5095, 0.0906], ["Ge", 0.2502, 0.7537, 0.0857], ["Ge", 0.4991, 0.0068, 0.0842], ["Ge", 0.7461, 0.2494, 0.0856], ["Ge", 0.4926, 0.507, 0.0846], ["Ge", 0.7382, 0.7604, 0.086], ["Ge", 0.1201, 0.3926, 0.0519], ["Ge", 0.3877, 0.1506, 0.0428], ["Ge", 0.1279, 0.8824, 0.0436], ["Ge", 0.3712, 0.6393, 0.0391], ["Ge", 0.6101, 0.37, 0.0448], ["Ge", 0.8821, 0.1286, 0.0437], ["Ge", 0.6218, 0.8846, 0.0381], ["Ge", 0.868, 0.6339, 0.0484], ["Ge", 0.0119, 0.265, 0.0068], ["Ge", 0.2306, 0.0431, 0.0064], ["Ge", 0.0018, 0.7467, 0.0065], ["Ge", 0.2075, 0.5373, 0.0063], ["Ge", 0.511, 0.2637, 0.9852], ["Ge", 0.8007, 0.9679, 0.0018], ["Ge", 0.493, 0.763, 0.9917], ["Ge", 0.7639, 0.4819, 0.0116], ["Al", 0.6323, 0.0751, 0.5067], ["O", 0.6539, 0.072, 0.8226], ["Si", 0.5437, 0.6867, 0.7563], ["Si", 0.6465, 0.0078, 0.8655], ["O", 0.3532, 0.5942, 0.9357], ["Al", 0.8363, 0.858, 0.9196], ["O", 0.8324, 0.9757, 0.6156], ["O", 0.6872, 0.1043, 0.6645], ["O", 0.0112, 0.8445, 0.6596], ["Si", 0.0033, 0.535, 0.7423], ["O", 0.9883, 0.8399, 0.8188], ["Al", 0.7879, 0.3435, 0.7325], ["Si", 0.1808, 0.0145, 0.8768], ["O", 0.4208, 0.1684, 0.9559], ["Al", 0.0849, 0.7857, 0.8611], ["O", 0.2555, 0.1509, 0.7658], ["O", 0.8972, 0.0555, 0.807], ["O", 0.8442, 0.2124, 0.7624], ["O", 0.6182, 0.8082, 0.7645], ["O", 0.572, 0.6327, 0.6255], ["O", 0.2775, 0.1824, 0.6211], ["O", 0.0424, 0.4614, 0.8363], ["O", 0.5805, 0.4421, 0.5648], ["Si", 0.5855, 0.2956, 0.5658], ["O", 0.4658, 0.0487, 0.6671], ["Al", 0.315, 0.6915, 0.8109], ["O", 0.1207, 0.1029, 0.5277], ["O", 0.7009, 0.9876, 0.542], ["Al", 0.4015, 0.3379, 0.8479], ["O", 0.0016, 0.9368, 0.5631], ["Si", 0.7208, 0.2331, 0.6463], ["O", 0.868, 0.3898, 0.5382], ["Si", 0.1848, 0.0875, 0.7289], ["O", 0.085, 0.0487, 0.6374], ["O", 0.2257, 0.1682, 0.6904], ["Si", 0.4574, 0.5002, 0.9257], ["O", 0.5113, 0.3791, 0.8174], ["O", 0.8434, 0.2397, 0.6213], ["Al", 0.4336, 0.8259, 0.8932], ["O", 0.0609, 0.2747, 0.6537], ["Al", 0.8789, 0.39, 0.9405], ["O", 0.0324, 0.2519, 0.5793], ["O", 0.1713, 0.7486, 0.8042], ["O", 0.1205, 0.1441, 0.9953], ["O", 0.5404, 0.455, 0.4761], ["Si", 0.203, 0.1934, 0.8085], ["Si", 0.6139, 0.5819, 0.5823], ["O", 0.4484, 0.8252, 0.946], ["Al", 0.9302, 0.9587, 0.8511], ["Si", 0.9669, 0.3087, 0.6178], ["Si", 0.3474, 0.1679, 0.914], ["O", 0.2312, 0.25, 0.9183], ["Al", 0.2841, 0.5812, 0.884], ["O", 0.2802, 0.0401, 0.9132], ["O", 0.1165, 0.646, 0.881], ["O", 0.5648, 0.6557, 0.7088], ["O", 0.0622, 0.2223, 0.8048], ["O", 0.6396, 0.1099, 0.9004], ["O", 0.2309, 0.734, 0.6845], ["O", 0.6296, 0.8757, 0.685], ["O", 0.0338, 0.3238, 0.953], ["O", 0.2354, 0.0925, 0.84], ["O", 0.4119, 0.71, 0.7726], ["O", 0.7585, 0.7914, 0.5788], ["Si", 0.7023, 0.8707, 0.731], ["Al", 0.3749, 0.1686, 0.6612], ["Al", 0.984, 0.9494, 0.6162], ["O", 0.609, 0.6566, 0.9839], ["Si", 0.7231, 0.1521, 0.9365], ["Si", 0.0458, 0.5179, 0.88], ["O", 0.2428, 0.4118, 0.9755], ["O", 0.0631, 0.3269, 0.5039], ["O", 0.4959, 0.4012, 0.9588], ["O", 0.3914, 0.4481, 0.8855], ["Al", 0.1813, 0.5987, 0.6723], ["O", 0.7554, 0.5708, 0.5853], ["O", 0.6792, 0.1099, 0.4574], ["O", 0.3276, 0.2706, 0.479], ["O", 0.3583, 0.4639, 0.5266], ["Si", 0.9847, 0.4425, 0.5174], ["O", 0.0985, 0.6369, 0.9839], ["Al", 0.1408, 0.8485, 0.6943], ["O", 0.7944, 0.7008, 0.6527], ["O", 0.4442, 0.441, 0.7453], ["O", 0.3506, 0.8476, 0.4548], ["O", 0.9326, 0.4968, 0.9071], ["O", 0.6481, 0.1888, 0.9772], ["O", 0.2208, 0.959, 0.7178], ["Si", 0.9685, 0.1506, 0.7772], ["Si", 0.3857, 0.4134, 0.7031], ["O", 0.0417, 0.8204, 0.736], ["O", 0.9659, 0.5267, 0.4784], ["O", 0.0435, 0.0995, 0.7397], ["O", 0.54, 0.9156, 0.8724], ["O", 0.0602, 0.5173, 0.5504], ["O", 0.7576, 0.512, 0.9566], ["Si", 0.0449, 0.7641, 0.78], ["O", 0.6368, 0.6445, 0.4422], ["O", 0.4981, 0.0083, 0.492], ["Si", 0.5941, 0.9989, 0.6565], ["Al", 0.9223, 0.7449, 0.6886], ["O", 0.7371, 0.3196, 0.684], ["O", 0.1624, 0.4592, 0.9038], ["O", 0.2036, 0.8758, 0.8734], ["Si", 0.1534, 0.1686, 0.644], ["O", 0.431, 0.2995, 0.6816], ["Al", 0.7514, 0.0908, 0.7839], ["O", 0.6732, 0.2261, 0.5339], ["O", 0.8981, 0.4444, 0.7388], ["O", 0.5502, 0.6437, 0.5443], ["Si", 0.3464, 0.3236, 0.5248], ["Si", 0.1132, 0.2391, 0.5393], ["O", 0.897, 0.8484, 0.9775], ["Al", 0.4959, 0.5198, 0.5204], ["O", 0.1545, 0.5674, 0.6225], ["O", 0.7804, 0.9445, 0.8739], ["O", 0.0209, 0.6082, 0.6984], ["O", 0.157, 0.6555, 0.451], ["O", 0.2723, 0.5486, 0.8282], ["O", 0.8786, 0.3803, 0.9969], ["O", 0.5767, 0.5702, 0.9111], ["O", 0.6066, 0.9424, 0.6119], ["O", 0.7426, 0.7372, 0.9239], ["O", 0.1263, 0.4737, 0.7564], ["Si", 0.038, 0.5507, 0.5971], ["Si", 0.7302, 0.9316, 0.5851], ["O", 0.0423, 0.0444, 0.876], ["O", 0.7262, 0.0035, 0.7433], ["Si", 0.5595, 0.438, 0.7772], ["O", 0.9647, 0.8374, 0.8924], ["O", 0.978, 0.6383, 0.7767], ["O", 0.2586, 0.3219, 0.8209], ["O", 0.9553, 0.4494, 0.6184], ["O", 0.3666, 0.715, 0.864], ["O", 0.2804, 0.4877, 0.6886], ["O", 0.6158, 0.263, 0.6127], ["O", 0.998, 0.9549, 0.4811], ["O", 0.5944, 0.5757, 0.7829], ["O", 0.1425, 0.1258, 0.4466], ["Al", 0.6346, 0.7088, 0.666], ["Al", 0.1681, 0.4532, 0.8062], ["Si", 0.6757, 0.6252, 0.9407], ["O", 0.8107, 0.2579, 0.9262], ["O", 0.7878, 0.0199, 0.9499], ["Si", 0.8212, 0.6858, 0.6025], ["O", 0.42, 0.2094, 0.8755], ["O", 0.8208, 0.3057, 0.4662], ["O", 0.8138, 0.7897, 0.7229], ["O", 0.2381, 0.288, 0.5526], ["Al", 0.8238, 0.2572, 0.5167], ["O", 0.9606, 0.6728, 0.5991], ["Si", 0.1681, 0.3581, 0.9382], ["O", 0.8951, 0.1243, 0.5236], ["O", 0.6647, 0.3595, 0.7616], ["O", 0.4589, 0.2593, 0.5479], ["Si", 0.9983, 0.0259, 0.5253]]}, "structure_after_r2scan": {"lattice_angstrom": [[11.361, 0.0, 0.0], [0.0, 11.361, 0.0], [0.0, 0.0, 32.931]], "sites_fractional": [["Ge", 0.0267, 0.0106, 0.4308], ["Ge", 0.2423, 0.2274, 0.4318], ["Ge", 0.0377, 0.5567, 0.4319], ["Ge", 0.2563, 0.7465, 0.422], ["Ge", 0.4621, 0.9548, 0.4414], ["Ge", 0.7437, 0.2163, 0.4283], ["Ge", 0.5393, 0.5082, 0.4256], ["Ge", 0.7362, 0.7288, 0.4496], ["Ge", 0.1279, 0.3821, 0.3927], ["Ge", 0.3823, 0.1129, 0.3899], ["Ge", 0.1272, 0.8754, 0.3843], ["Ge", 0.3851, 0.6145, 0.3855], ["Ge", 0.6355, 0.3591, 0.3852], ["Ge", 0.8834, 0.1149, 0.3865], ["Ge", 0.6303, 0.869, 0.3936], ["Ge", 0.8729, 0.6459, 0.3899], ["Ge", 0.0033, 0.2536, 0.3472], ["Ge", 0.2533, 0.0024, 0.3444], ["Ge", 0.9998, 0.7513, 0.3436], ["Ge", 0.2498, 0.4965, 0.3452], ["Ge", 0.4985, 0.2453, 0.3451], ["Ge", 0.7471, 0.9959, 0.3462], ["Ge", 0.5051, 0.7532, 0.3462], ["Ge", 0.7575, 0.5021, 0.3469], ["Ge", 0.125, 0.125, 0.3019], ["Ge", 0.375, 0.375, 0.3019], ["Ge", 0.125, 0.625, 0.3019], ["Ge", 0.375, 0.875, 0.3019], ["Ge", 0.625, 0.125, 0.3019], ["Ge", 0.875, 0.375, 0.3019], ["Ge", 0.625, 0.625, 0.3019], ["Ge", 0.875, 0.875, 0.3019], ["Ge", 0.0, 0.0, 0.2587], ["Ge", 0.25, 0.25, 0.2587], ["Ge", 0.0, 0.5, 0.2587], ["Ge", 0.25, 0.75, 0.2587], ["Ge", 0.5, 0.0, 0.2587], ["Ge", 0.75, 0.25, 0.2587], ["Ge", 0.5, 0.5, 0.2587], ["Ge", 0.75, 0.75, 0.2587], ["Ge", 0.125, 0.375, 0.2156], ["Ge", 0.375, 0.125, 0.2156], ["Ge", 0.125, 0.875, 0.2156], ["Ge", 0.375, 0.625, 0.2156], ["Ge", 0.625, 0.375, 0.2156], ["Ge", 0.875, 0.125, 0.2156], ["Ge", 0.625, 0.875, 0.2156], ["Ge", 0.875, 0.625, 0.2156], ["Ge", 0.0, 0.25, 0.1725], ["Ge", 0.25, 0.0, 0.1725], ["Ge", 0.0, 0.75, 0.1725], ["Ge", 0.25, 0.5, 0.1725], ["Ge", 0.5, 0.25, 0.1725], ["Ge", 0.75, 0.0, 0.1725], ["Ge", 0.5, 0.75, 0.1725], ["Ge", 0.75, 0.5, 0.1725], ["Ge", 0.125, 0.125, 0.1294], ["Ge", 0.375, 0.375, 0.1294], ["Ge", 0.125, 0.625, 0.1294], ["Ge", 0.375, 0.875, 0.1294], ["Ge", 0.625, 0.125, 0.1294], ["Ge", 0.875, 0.375, 0.1294], ["Ge", 0.625, 0.625, 0.1294], ["Ge", 0.875, 0.875, 0.1294], ["Ge", 0.9985, 0.0028, 0.0869], ["Ge", 0.2483, 0.2554, 0.087], ["Ge", 0.9901, 0.5072, 0.0903], ["Ge", 0.2502, 0.7522, 0.0857], ["Ge", 0.4998, 0.0049, 0.0842], ["Ge", 0.7436, 0.2493, 0.0845], ["Ge", 0.4937, 0.504, 0.0838], ["Ge", 0.7388, 0.7571, 0.0857], ["Ge", 0.1169, 0.3886, 0.0501], ["Ge", 0.3864, 0.1467, 0.0419], ["Ge", 0.1215, 0.8751, 0.0438], ["Ge", 0.3669, 0.6339, 0.0382], ["Ge", 0.6055, 0.3652, 0.0412], ["Ge", 0.8783, 0.1247, 0.0419], ["Ge", 0.62, 0.8787, 0.0372], ["Ge", 0.8648, 0.6267, 0.047], ["Ge", 0.0078, 0.2606, 0.0051], ["Ge", 0.2194, 0.0447, 0.0126], ["Ge", 0.9968, 0.7403, 0.0055], ["Ge", 0.202, 0.5338, 0.0041], ["Ge", 0.5013, 0.2497, 0.9837], ["Ge", 0.7967, 0.9605, 0.0008], ["Ge", 0.4943, 0.7523, 0.9916], ["Ge", 0.7616, 0.4745, 0.0096], ["Al", 0.6288, 0.0678, 0.505], ["O", 0.641, 0.0609, 0.8195], ["Si", 0.536, 0.667, 0.7553], ["Si", 0.6348, 0.9968, 0.8625], ["O", 0.3458, 0.5794, 0.9317], ["Al", 0.8192, 0.8539, 0.919], ["O", 0.8214, 0.9602, 0.6133], ["O", 0.6751, 0.0874, 0.6612], ["O", 0.9996, 0.8275, 0.6565], ["Si", 0.9928, 0.5176, 0.7404], ["O", 0.9782, 0.8211, 0.8173], ["Al", 0.7777, 0.3264, 0.7296], ["Si", 0.1666, 0.9993, 0.8736], ["O", 0.41, 0.1518, 0.9541], ["Al", 0.062, 0.7732, 0.8627], ["O", 0.2442, 0.1366, 0.7623], ["O", 0.8848, 0.0364, 0.8028], ["O", 0.8335, 0.1952, 0.7587], ["O", 0.6069, 0.7909, 0.7634], ["O", 0.5604, 0.6188, 0.6252], ["O", 0.2651, 0.1667, 0.6178], ["O", 0.0347, 0.4376, 0.8332], ["O", 0.5662, 0.4297, 0.5635], ["Si", 0.5752, 0.2835, 0.564], ["O", 0.4527, 0.0326, 0.6633], ["Al", 0.3037, 0.6789, 0.808], ["O", 0.1063, 0.091, 0.5221], ["O", 0.6922, 0.9753, 0.54], ["Al", 0.3921, 0.3176, 0.8459], ["O", 0.9861, 0.9267, 0.5593], ["Si", 0.711, 0.2156, 0.6435], ["O", 0.861, 0.3836, 0.5349], ["Si", 0.1727, 0.0709, 0.7262], ["O", 0.0744, 0.0314, 0.6329], ["O", 0.2133, 0.1494, 0.6871], ["Si", 0.4508, 0.4854, 0.9226], ["O", 0.4994, 0.3551, 0.8138], ["O", 0.8311, 0.2226, 0.6168], ["Al", 0.4388, 0.8004, 0.8912], ["O", 0.0482, 0.2561, 0.65], ["Al", 0.8699, 0.3745, 0.9381], ["O", 0.0191, 0.2384, 0.5749], ["O", 0.1675, 0.7373, 0.7949], ["O", 0.1178, 0.1396, 0.9921], ["O", 0.5412, 0.4641, 0.4754], ["Si", 0.1921, 0.1765, 0.8055], ["Si", 0.6001, 0.5699, 0.5819], ["O", 0.454, 0.8055, 0.9437], ["Al", 0.9162, 0.945, 0.8483], ["Si", 0.9548, 0.2919, 0.6144], ["Si", 0.3347, 0.152, 0.9126], ["O", 0.2255, 0.2433, 0.9163], ["Al", 0.2781, 0.5646, 0.8806], ["O", 0.2604, 0.0287, 0.9107], ["O", 0.0953, 0.6306, 0.8755], ["O", 0.5601, 0.6367, 0.7079], ["O", 0.0512, 0.2042, 0.8013], ["O", 0.6293, 0.098, 0.8977], ["O", 0.2181, 0.718, 0.6822], ["O", 0.615, 0.8595, 0.6828], ["O", 0.0278, 0.3143, 0.9508], ["O", 0.2235, 0.073, 0.8359], ["O", 0.4038, 0.6885, 0.7702], ["O", 0.7488, 0.7767, 0.5759], ["Si", 0.687, 0.8549, 0.7293], ["Al", 0.3619, 0.1525, 0.6583], ["Al", 0.9723, 0.9321, 0.6133], ["O", 0.6031, 0.6392, 0.9837], ["Si", 0.7117, 0.1371, 0.9347], ["Si", 0.0342, 0.4995, 0.876], ["O", 0.2352, 0.4079, 0.9728], ["O", 0.0555, 0.3162, 0.5001], ["O", 0.49, 0.3839, 0.9542], ["O", 0.3873, 0.4342, 0.8815], ["Al", 0.168, 0.5826, 0.6711], ["O", 0.7414, 0.5569, 0.583], ["O", 0.6717, 0.103, 0.4547], ["O", 0.3244, 0.2565, 0.4758], ["O", 0.3466, 0.4476, 0.5226], ["Si", 0.98, 0.433, 0.5149], ["O", 0.0939, 0.6339, 0.9811], ["Al", 0.1277, 0.8315, 0.6921], ["O", 0.7851, 0.6858, 0.6502], ["O", 0.4345, 0.4248, 0.7423], ["O", 0.3498, 0.8455, 0.4496], ["O", 0.921, 0.475, 0.9025], ["O", 0.6369, 0.1701, 0.9753], ["O", 0.2073, 0.9418, 0.7154], ["Si", 0.9568, 0.133, 0.774], ["Si", 0.3734, 0.3967, 0.7007], ["O", 0.0221, 0.8026, 0.7325], ["O", 0.9624, 0.5196, 0.4762], ["O", 0.0311, 0.0829, 0.7361], ["O", 0.5319, 0.9004, 0.869], ["O", 0.057, 0.5025, 0.5484], ["O", 0.7529, 0.5019, 0.9541], ["Si", 0.0355, 0.7479, 0.7775], ["O", 0.6328, 0.6324, 0.4242], ["O", 0.4932, 0.0038, 0.4897], ["Si", 0.5813, 0.9818, 0.654], ["Al", 0.9127, 0.732, 0.6883], ["O", 0.7306, 0.3031, 0.6805], ["O", 0.1542, 0.4498, 0.9007], ["O", 0.1843, 0.86, 0.8698], ["Si", 0.1418, 0.1506, 0.641], ["O", 0.4172, 0.284, 0.6782], ["Al", 0.7389, 0.0762, 0.7807], ["O", 0.6643, 0.2183, 0.5312], ["O", 0.886, 0.4289, 0.7363], ["O", 0.534, 0.633, 0.5445], ["Si", 0.3373, 0.3074, 0.5223], ["Si", 0.1017, 0.2258, 0.5357], ["O", 0.8908, 0.8413, 0.9767], ["Al", 0.4821, 0.5094, 0.5203], ["O", 0.1421, 0.5519, 0.6211], ["O", 0.7675, 0.934, 0.8708], ["O", 0.0097, 0.5908, 0.6963], ["O", 0.1538, 0.6526, 0.4485], ["O", 0.2598, 0.5359, 0.8255], ["O", 0.8712, 0.3681, 0.9942], ["O", 0.5691, 0.5607, 0.9094], ["O", 0.5953, 0.9261, 0.6092], ["O", 0.729, 0.7305, 0.9239], ["O", 0.1156, 0.4541, 0.7535], ["Si", 0.0275, 0.5352, 0.595], ["Si", 0.7193, 0.9164, 0.583], ["O", 0.0284, 0.0321, 0.8716], ["O", 0.7103, 0.9883, 0.7405], ["Si", 0.5489, 0.4181, 0.7745], ["O", 0.9461, 0.8293, 0.8918], ["O", 0.9689, 0.6213, 0.7746], ["O", 0.2493, 0.3044, 0.818], ["O", 0.9434, 0.4326, 0.6148], ["O", 0.3577, 0.7014, 0.8612], ["O", 0.2688, 0.4715, 0.6862], ["O", 0.605, 0.2472, 0.6102], ["O", 0.984, 0.9455, 0.4769], ["O", 0.5866, 0.5548, 0.7813], ["O", 0.1336, 0.1204, 0.4401], ["Al", 0.627, 0.693, 0.6655], ["Al", 0.1601, 0.4366, 0.8033], ["Si", 0.6676, 0.6139, 0.9399], ["O", 0.802, 0.241, 0.9249], ["O", 0.7755, 0.0036, 0.9476], ["Si", 0.8097, 0.6707, 0.6005], ["O", 0.4073, 0.1894, 0.8733], ["O", 0.8108, 0.303, 0.4639], ["O", 0.7969, 0.7729, 0.72], ["O", 0.2281, 0.2695, 0.5489], ["Al", 0.8144, 0.2518, 0.5141], ["O", 0.9483, 0.6559, 0.5945], ["Si", 0.1616, 0.3507, 0.9362], ["O", 0.881, 0.1152, 0.5182], ["O", 0.6521, 0.3395, 0.7574], ["O", 0.4504, 0.2452, 0.545], ["Si", 0.983, 0.0153, 0.5216]]}, "definitions": "The barrier for holes is the channel's valence edge less the insulator's, and that for electrons is the insulator's conduction edge less the channel's. By our own rule, the glass's valence edge passes over one filled level for every 20 anions, which in oxides usually puts it 0.2 to 0.7 eV under the highest, and with nitrogen can put it further. Its conduction edge passes over up to as many empty levels that are spread over fewer than ten atoms.", "run_times": ["r²SCAN and HSE06 on the channel's crystal in our DFT code (8 atoms): 44 s on 16 vCPUs (Intel Xeon).", "melt, quench and vibrations of the glass with PET-MAD, 6 runs (112 atoms): 2,626 to 3,510 s each on 4 vCPUs (AMD EPYC).", "r²SCAN relaxation of the glass in our DFT code, 6 runs (112 atoms): 91 to 248 s each on 16 vCPUs (AMD EPYC, Intel Xeon).", "levels of the glass in our DFT code, once with HSE06 and twice with dielectric-dependent PBE0, 6 runs (112 atoms): 170 to 353 s each on 16 vCPUs (AMD EPYC, Intel Xeon).", "melt and quench of the insulator on the channel with PET-MAD, 10 runs (244 atoms): 674 to 1,602 s each on 16 vCPUs (AMD EPYC, Intel Xeon).", "r²SCAN relaxation of the stack in our DFT code, 10 runs (244 atoms): 196 to 440 s each on 16 vCPUs (AMD EPYC, Intel Xeon)."]}